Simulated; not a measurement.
{"formula": "BaLa3Ti4O12", "space_group": "P1", "property": "magnetic ground state among collinear orders", "method": {"name": "r²SCAN+U (U = 1.4 eV on Ti)", "program": "dft", "known_error": "On oxides and halides with a U in our tests, it told rightly whether a magnet has a net moment or is an antiferromagnet in 158 of 184, missed measured ordered moments by 0.3 μB on average, and gave an order to 10 of 11 that really have none. Its competing phases and elements may have used any of our builds. Put on one zero, their energies agreed within 0.13 meV per atom in nine of ten, but about one magnetic run in fifty ended in another state."}, "notes": ["The moments are spins alone, and a site's is that within a sphere whose radius is about 0.4 of its atom's shortest bond.", "A label such as Ti2 counts that element's sites, in the structure's order.", "A U can give moments to a compound with one d electron that really has none, as it does the metal SrVO₃, and VO₂, whose ions really pair.", "With a U, an order of the d orbitals can distort a crystal far more than it really does."], "caution": "Some of these results are doubtful; see the notes after them.", "values": {"magnetic_order": "ferromagnetic", "kind_of_order_is_decided_in_this_method": false, "net_moment_μB_per_formula_unit": 3.0, "magnetisation_T": 0.14, "site_moments_μB": {"Ti2": 0.13, "Ti1": 0.62, "Ti3": 0.64, "Ti4": 0.65}, "list_of_orders_from_another_structure_or_filling": [{"order": "parallel spins", "energy_meV_per_magnetic_atom": 0}, {"order": "spins opposed in none of the Ti–Ti pairs at 3.95 Å, none at 3.97 Å, 2/3 at 3.99 Å and 8/11 at 5.64 Å", "energy_meV_per_magnetic_atom": 5.3}, {"order": "spins opposed in none of the Ti–Ti pairs at 3.95 Å, all at 3.97 Å, none at 3.99 Å and 7/11 at 5.64 Å", "energy_meV_per_magnetic_atom": 8.7}, {"order": "spins opposed in half of the Ti–Ti pairs at 3.95 Å, half at 3.97 Å, half at 3.99 Å and 32% at 5.64 Å", "energy_meV_per_magnetic_atom": 10.4}]}, "structure": {"cell": {"a": 5.632, "b": 5.664, "c": 7.943, "alpha": 90.22, "beta": 90.21, "gamma": 90.01}, "sites": [["Ba", "1a", 0, 0, 0], ["La", "1a", 0.0511, 0.9886, 0.4999], ["La", "1a", 0.4871, 0.4896, 0.9994], ["La", "1a", 0.5442, 0.4955, 0.4985], ["Ti", "1a", 0.0166, 0.4933, 0.7481], ["Ti", "1a", 0.0167, 0.4937, 0.2511], ["Ti", "1a", 0.5201, 0.997, 0.2507], ["Ti", "1a", 0.5206, 0.9965, 0.7476], ["O", "1a", 0.0408, 0.538, 0.0088], ["O", "1a", 0.2392, 0.2307, 0.7643], ["O", "1a", 0.2453, 0.2374, 0.2334], ["O", "1a", 0.2869, 0.7164, 0.2985], ["O", "1a", 0.304, 0.7232, 0.7077], ["O", "1a", 0.5096, 0.9197, 0.0072], ["O", "1a", 0.5237, 0.0646, 0.4945], ["O", "1a", 0.7183, 0.2849, 0.7826], ["O", "1a", 0.7317, 0.2929, 0.2143], ["O", "1a", 0.8015, 0.7631, 0.2942], ["O", "1a", 0.8051, 0.7696, 0.7083], ["O", "1a", 0.9919, 0.4163, 0.4934]], "relaxed_in": "r²SCAN+U (U = 1.4 eV on Ti)", "starting_structure": "a guess, made by putting other elements into another crystal's structure, and relaxing or resizing it with learned potentials"}, "ground_state": {"method": "r²SCAN+U", "program": "dft", "energy_above_hull_meV_per_atom": 6}, "notes_on_the_results": {"notes": ["By their coarse meshes of k-points, the list's energies can be several meV off.", "The runs in the list of orders had another structure, spin state or filling of the orbitals than the ground state, so their energies don't measure the coupling of its spins.", "The crystal's relaxation began in space group Pm with 20 atoms in the primitive cell, and didn't keep that symmetry.", "The magnetic order is undecided, since the lowest states are too close to rank with confidence. One of them has opposed spins and no net moment, and the values are for another. The pairs that O bridges at over 140° are Ti–O–Ti at 3.95 to 4.02 Å (154 to 168°).", "This is the lowest state found from 42 collinear starts. The list's distances and energies, per magnetic atom, are from rougher runs with fewer k-points, on one structure close to the final one. With the two compared states relaxed and with the full k-points, the best other state (spins opposed in none of the pairs at 3.95 Å, none at 3.97 Å, 2/3 at 3.99 Å and 77% at 5.64 Å) lies 0.8 meV per magnetic atom higher. The list leaves out further states. The atoms that count as magnetic here are 3/4 of the Ti.", "Parallel spins end 32 meV per magnetic atom lower from a later start than from their first one, which may come from another structure, other moments or another filling of the orbitals.", "The electrons with a U may settle in several states, and this is the lowest that a search found in this cell. The orbitals with a U have less symmetry than the starting structure, and the atoms were free to follow."]}}